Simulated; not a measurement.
{"molecule": "SiH3", "what": "The cross section and rate for the ionisation of silyl radical by electrons, with its polarisability, in the gas", "formula": "H3Si", "about": "Each species is calculated as one molecule in vacuum, in its lowest form found. Molecules are chosen to fill series, and some have never been made.", "series": ["The ions of MH3, in the gas", "The ions of SiH2X, in the gas", "The ions of SiX3, in the gas", "The ions of SiHₙ, in the gas", "The ions of SiH₃₋ₙMeₙ, in the gas", "The ions of SiH₃₋ₙEtₙ, in the gas", "The ions of SiH₃₋ₙ(iPr)ₙ, in the gas", "The ions of SiH₃₋ₙ(CF3)ₙ, in the gas", "The ions of SiH₃₋ₙ(vinyl)ₙ, in the gas", "The ions of SiH₃₋ₙ(SiH3)ₙ, in the gas", "The ions of SiH₃₋ₙFₙ, in the gas", "The ions of SiH₃₋ₙClₙ, in the gas", "The ions of SiH₃₋ₙBrₙ, in the gas", "The ions of SiH₃₋ₙIₙ, in the gas", "The ions of SiH₃₋ₙ(NCO)ₙ, in the gas", "The ions of SiH₃₋ₙ(NH2)ₙ, in the gas", "The ions of SiH₃₋ₙ(NHtBu)ₙ, in the gas", "The ions of SiH₃₋ₙ(NMe2)ₙ, in the gas", "The ions of SiH₃₋ₙ(NEt2)ₙ, in the gas", "The ions of SiH₃₋ₙ(OH)ₙ, in the gas", "The ions of SiH₃₋ₙ(OMe)ₙ, in the gas", "The ions of SiH₃₋ₙ(OEt)ₙ, in the gas", "The ions of SiH₃₋ₙ(OtBu)ₙ, in the gas", "The ions of SiH₃₋ₙ(SH)ₙ, in the gas"], "method": {"structure": "The lowest form found of the neutral, a doublet, from starts that the learned potential OrbMol-v2 proposed. It was relaxed in ωB97X-D3(BJ), in PySCF.", "cross_section": "The binary-encounter-Bethe (BEB) model of Kim and Rudd (Phys. Rev. A 50, 3954), a formula with no fitted constant, on the binding and kinetic energies of Hartree–Fock orbitals from PySCF 2.15.1. Those are in def2-TZVP. The level with the largest share (96%) of the orbital that ωB97X-D3(BJ)'s ion lacks is moved to ωB97M-V's vertical ionisation energy, as is any that lies above that, and the others keep Hartree–Fock's energies, which are often too deep. The rates depend strongly on those levels, so they're rougher than the peak. It's the total over all the ions that a collision gives, but leaves out excitation followed by autoionisation. Orbitals of like energies are listed together. Atoms beyond Ne have that basis uncontracted, and SBKJC core potentials, after Huo and Kim (Chem. Phys. Lett. 319, 576). Ionisation from those cores is left out.", "on_G₀W₀'s_levels": "The same sum, on ωB97X-D3(BJ)'s orbitals in that basis, with their binding energies from PySCF's G₀W₀ (density-fitted, by analytic continuation), and with no level moved. Each estimates a band of the photoelectron spectrum, without spin–orbit coupling, though beyond about 20 eV a real band often breaks up into satellites. Levels that DFT puts deeper than 40 eV only keep DFT's energies, and are marked so. A level's make-up is Löwdin's, in the free atoms' orbitals. Each spin has levels of its own, which only roughly stand for the ion's multiplets.", "dipole_and_polarisability": "ωB97M-V without its VV10 term, in PySCF, with all electrons in x2c-TZVPPall and diffuse functions. The polarisability is the electronic part alone, from the dipole in small static fields."}, "checks_against_measurements": ["On 13 measured peak cross sections of main-group molecules (etchants, CO2 and halides of Si, Ga, Ge and Sn), BEB on Hartree–Fock's levels is off by a mean of 1.54 Å² (20.6%), and it misses the limits that were set beforehand (20% in values, 50% in their differences, and 85% of those with the right sign). Its mean signed error is -9.8%, and its largest is 3.71 Å². Its differences between related molecules are 38% off, and 10 of the 11 that are clearly not zero have the right sign. On those 13, BEB on G₀W₀'s levels is off by 22.7%, and misses the limits too. On 7 more (alcohols, oxides of nitrogen and C2H2), which are too few to judge, the two are off by 12.5% and 20.6%, or 16.1% and 19.5% with a rough value for SiMe4.", "The rates, and the cross sections away from the peak, aren't checked.", "On 240 measured photoelectron bands up to 20 eV, of 50 small closed-shell molecules with no metal (matched in order), G₀W₀ is off by a mean of 0.24 eV (1.6%) and at most 1.0 eV, which passes the limit of 3% that was set beforehand. On 58 measured first bands of closed shells, many with heavy atoms, G₀W₀ is off by a mean of 0.15 eV (1.3%) and at most 0.5 eV, which passes the limit of 3% that was set beforehand. Radicals' aren't checked.", "On 16 measured polarisabilities (of hydrides, halides, three metallocenes and OsO4), ωB97M-V is off by a mean of 0.31 Å³ (3.6%), which passes the limit of 6% that was set beforehand, as do its trends. It had no case like this one, so this counts as unchecked."], "vertical_ionisation_energy_eV": {"ωB97M-V": 8.72, "PBE0-D3(BJ)": 8.96, "r²SCAN-D4": 9.08, "B2GP-PLYP-D3(BJ)": 8.8, "CCSD(T)": 8.84}, "Hartree–Fock_orbitals_[binding_eV,kinetic_eV,electrons]": [[9.2, 11.8, 1, "moved to the ionisation energy"], [13.3, 14.5, 4], [18.6, 9.4, 1], [19.9, 8.6, 1]], "BEB_cross_section_Å²": {"10 eV": 0.198, "12 eV": 0.493, "15 eV": 1.16, "20 eV": 2.39, "30 eV": 3.99, "50 eV": 4.85, "70 eV": 4.79, "100 eV": 4.38, "200 eV": 3.18, "500 eV": 1.74, "1000 eV": 1.02}, "its_peak": {"eV": 56, "Å²": 4.87}, "BEB_rate_coefficient_for_Maxwellian_electrons_m³_per_s": {"kT = 2 eV": {"value": 2.6e-16, "with_the_methods'_highest_and_lowest_ionisation_energies": [2.1e-16, 2.6e-16]}, "kT = 3 eV": {"value": 1.7e-15, "with_the_methods'_highest_and_lowest_ionisation_energies": [1.5e-15, 1.7e-15]}, "kT = 5 eV": {"value": 9.2e-15, "with_the_methods'_highest_and_lowest_ionisation_energies": [8.5e-15, 9.2e-15]}, "kT = 10 eV": {"value": 4.1e-14, "with_the_methods'_highest_and_lowest_ionisation_energies": [3.9e-14, 4.1e-14]}}, "on_G₀W₀'s_levels": {"G₀W₀_levels_[binding_eV,kinetic_eV,electrons,make-up]": [[9.0, 11.7, 1, "82% Si 3p"], [13.0, 14.5, 4, "60% H 1s, 37% Si 3p"], [17.7, 9.1, 1, "50% Si 3s, 47% H 1s"], [18.3, 8.7, 1, "55% Si 3s, 43% H 1s"]], "BEB_cross_section_Å²": {"10 eV": 0.144, "12 eV": 0.422, "15 eV": 1.15, "20 eV": 2.48, "30 eV": 4.14, "50 eV": 5.01, "70 eV": 4.94, "100 eV": 4.51, "200 eV": 3.26, "500 eV": 1.78, "1000 eV": 1.05}, "its_peak": {"eV": 56, "Å²": 5.03}, "BEB_rate_coefficient_for_Maxwellian_electrons_m³_per_s": {"kT = 2 eV": 2.3e-16, "kT = 3 eV": 1.6e-15, "kT = 5 eV": 9.2e-15, "kT = 10 eV": 4.2e-14}, "agreement": "Its first level, at 8.99 eV, is 3% above ωB97M-V's vertical ionisation energy. Its peak is 3% above that on Hartree–Fock's levels, and its rate at kT = 3 eV is 5% below theirs."}, "in_ωB97M-V": {"dipole_moment_D": 0.11, "mean_polarisability_Å³": 5.18}, "atoms_in_ωB97X-D3(BJ)_Å": "Si 0.000 0.000 0.000; H 1.084 -0.771 -0.659; H 0.337 1.444 0.053; H -0.274 -0.528 1.360", "run_times": ["ωB97X-D3(BJ) relaxations of a neutral species, with its vibrations, and its single points in four functionals and with spin–orbit coupling, and its ions at that structure, its Hartree–Fock orbitals and its dipole in small fields, in PySCF (4 atoms): 38 s on 4 vCPUs (Intel Xeon).", "ωB97X-D3(BJ) single points of a neutral and its cation, with the neutral's Hartree–Fock orbitals and G0W0 levels, in PySCF (4 atoms): 8 s on 4 vCPUs (AMD EPYC)."]}